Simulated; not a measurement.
{"material": "amorphous Ta₀.₇Y₀.₃O₂.₂ on SiGe", "family": "amorphous insulators on silicon, germanium and other cubic channels", "design": {"channel": "SiGe", "host": "Ta", "guest": "Y", "share": 0.3, "nitrogen": 0}, "what": "one cell of amorphous Ta₀.₇Y₀.₃O₂.₂", "formula": "Ta21Y9O66", "method": "Quenched from the melt with the learned potential PET-MAD, which also gave the vibrations, and relaxed with its cell in r²SCAN (our DFT code). The gap with vibrations is from one snapshot, so its difference from the gap at rest is noisy. A gap is at Γ. It passes over one filled level for every 20 anions, and up to as many empty ones that are spread over fewer than ten atoms. The optical permittivity is from r²SCAN in VASP.", "check_against_measurements": {"summary": "This method failed its check, against internal photoemission from one group on 12 channels and photoemission from seven groups on silicon. Between channels, a change in the insulator's conduction edge over the channel's valence edge was 0.68 eV off (root mean square), where 0.5 was allowed and predicting no change gives 0.70. A change of insulator was 0.69 eV off for electrons, against 0.64, and 0.87 for holes, against 0.92. Without silica, both were about twice as far off as predicting no change. Against internal photoemission, the conduction edges of insulators other than silica lay 0.5 eV too low on silicon, on average, and 0.5 eV too high on germanium. Barriers for holes were 0.7 eV too high on average, and Al₂O₃'s and HfO₂'s on silicon 0.9 to 2.3 eV too high. Nine of the alloy channels weren't compared, SiGe among them. The channel's gap, which the barrier for electrons subtracts, is unchecked, as are the density, the permittivity and the bonds.", "properties": {}}, "caveats": ["By our own rule, a cell is partly crystallised if its cations' strongest Bragg peak is over half a perfect crystal's. Glassy ones have 0.15 to 0.4 of it, and some lie between.", "The hybrid's gaps of these glasses can miss those of real films by about 2 eV either way. Silica's is 9.9 eV against a measured 8.9 (Afanas'ev and Stesmans, 2000)."], "quench_ps": 13.8, "partly_crystallised": false, "density_g_cm3": 6.426, "optical_permittivity_zz": 3.655, "gap_ev": {"r2scan": 4.092, "hse06": 5.148, "dielectric_dependent_pbe0": 6.133, "dielectric_dependent_pbe0_with_vibrations": 5.705}, "cations": {"Ta": {"anions_around": 5.333, "median_bond_angstrom": 1.961}, "Y": {"anions_around": 6.778, "median_bond_angstrom": 2.321}}, "largest_force_left_ev_angstrom": 0.034, "structure_from_learned_potential": {"lattice_angstrom": [[11.343, 0.0, 0.0], [0.0, 11.343, 0.0], [0.0, 0.0, 11.343]], "sites_fractional": [["Ta", 0.3602, 0.6208, 0.4931], ["O", 0.0374, 0.7785, 0.0123], ["Ta", 0.7038, 0.6516, 0.5186], ["O", 0.0964, 0.3298, 0.969], ["O", 0.3185, 0.7744, 0.464], ["O", 0.9366, 0.3476, 0.147], ["Ta", 0.7233, 0.4297, 0.77], ["Ta", 0.5347, 0.1819, 0.03], ["Ta", 0.1175, 0.1529, 0.6192], ["Ta", 0.0679, 0.0558, 0.2442], ["Ta", 0.4325, 0.5967, 0.7907], ["Y", 0.8995, 0.0273, 0.4572], ["Y", 0.2252, 0.7492, 0.2976], ["O", 0.534, 0.6097, 0.5174], ["O", 0.0554, 0.605, 0.709], ["O", 0.2729, 0.7191, 0.1053], ["O", 0.8109, 0.9581, 0.8551], ["O", 0.6595, 0.7145, 0.3606], ["Ta", 0.036, 0.1672, 0.9394], ["O", 0.0314, 0.6905, 0.2565], ["O", 0.8649, 0.7194, 0.8453], ["O", 0.2676, 0.1279, 0.7052], ["O", 0.678, 0.2362, 0.3237], ["O", 0.9538, 0.9947, 0.119], ["O", 0.0641, 0.4552, 0.2992], ["O", 0.2092, 0.7337, 0.8717], ["Ta", 0.0378, 0.7102, 0.8257], ["O", 0.6086, 0.07, 0.9207], ["O", 0.5884, 0.6248, 0.1138], ["Y", 0.569, 0.3332, 0.4736], ["O", 0.7314, 0.7599, 0.6353], ["O", 0.8538, 0.4154, 0.3884], ["O", 0.9966, 0.9164, 0.3255], ["O", 0.2161, 0.3068, 0.2814], ["O", 0.7453, 0.985, 0.341], ["Ta", 0.3482, 0.155, 0.2804], ["O", 0.8901, 0.4061, 0.7159], ["O", 0.6886, 0.2801, 0.8058], ["O", 0.7382, 0.279, 0.5702], ["O", 0.0707, 0.5626, 0.9288], ["Y", 0.7687, 0.9967, 0.0414], ["O", 0.396, 0.9511, 0.9463], ["O", 0.3343, 0.6178, 0.6625], ["O", 0.0781, 0.0146, 0.5556], ["Ta", 0.0968, 0.3463, 0.1487], ["O", 0.557, 0.4978, 0.758], ["O", 0.4359, 0.25, 0.3718], ["Ta", 0.8407, 0.8655, 0.7316], ["O", 0.6177, 0.3133, 0.0645], ["O", 0.3463, 0.4397, 0.4789], ["Y", 0.7465, 0.6712, 0.0109], ["O", 0.8214, 0.8067, 0.1299], ["O", 0.1949, 0.2534, 0.5129], ["O", 0.4938, 0.2635, 0.6478], ["O", 0.8804, 0.155, 0.9693], ["O", 0.1125, 0.0263, 0.9185], ["O", 0.9573, 0.2099, 0.5556], ["Ta", 0.2207, 0.6038, 0.0031], ["O", 0.1942, 0.4833, 0.1116], ["O", 0.7324, 0.5032, 0.5917], ["O", 0.8616, 0.6443, 0.4456], ["O", 0.1097, 0.1714, 0.1154], ["Ta", 0.9798, 0.8291, 0.1601], ["O", 0.4927, 0.7408, 0.8261], ["Y", 0.0787, 0.4249, 0.7837], ["Ta", 0.1865, 0.4063, 0.4272], ["O", 0.8241, 0.5591, 0.1941], ["O", 0.6099, 0.4636, 0.3177], ["Ta", 0.3656, 0.2544, 0.7476], ["O", 0.0515, 0.4247, 0.5339], ["O", 0.4314, 0.2302, 0.8946], ["Ta", 0.5627, 0.6134, 0.2716], ["O", 0.2023, 0.5855, 0.4199], ["Ta", 0.8838, 0.3589, 0.5475], ["Ta", 0.617, 0.081, 0.3374], ["O", 0.8079, 0.9908, 0.6237], ["O", 0.7536, 0.5027, 0.9089], ["Ta", 0.536, 0.9105, 0.8748], ["O", 0.9692, 0.1522, 0.325], ["O", 0.2705, 0.3863, 0.75], ["O", 0.6216, 0.0859, 0.1451], ["O", 0.651, 0.839, 0.9723], ["O", 0.4535, 0.0277, 0.2999], ["O", 0.4032, 0.634, 0.3076], ["Y", 0.2217, 0.8916, 0.9924], ["O", 0.0523, 0.2155, 0.7718], ["O", 0.5621, 0.9582, 0.7226], ["O", 0.2119, 0.0719, 0.3302], ["Y", 0.658, 0.1219, 0.683], ["Y", 0.7499, 0.3618, 0.201], ["Ta", 0.9289, 0.5611, 0.317], ["O", 0.3904, 0.1816, 0.1215], ["O", 0.3567, 0.5419, 0.9284], ["O", 0.1572, 0.9018, 0.1765], ["O", 0.0054, 0.8492, 0.7266], ["O", 0.5953, 0.1074, 0.4975]]}, "structure_after_r2scan": {"lattice_angstrom": [[11.254, 0.199, -0.054], [0.199, 11.537, 0.154], [-0.054, 0.154, 11.263]], "sites_fractional": [["Ta", 0.3597, 0.6128, 0.4927], ["O", 0.0311, 0.7846, 0.0059], ["Ta", 0.7049, 0.6531, 0.5162], ["O", 0.0927, 0.3255, 0.9687], ["O", 0.3129, 0.7647, 0.4652], ["O", 0.9365, 0.3477, 0.1497], ["Ta", 0.7267, 0.4352, 0.7782], ["Ta", 0.5326, 0.1894, 0.0301], ["Ta", 0.1234, 0.1548, 0.6239], ["Ta", 0.0745, 0.0467, 0.2439], ["Ta", 0.4342, 0.6094, 0.7959], ["Y", 0.9144, 0.0231, 0.4636], ["Y", 0.2183, 0.7453, 0.2991], ["O", 0.5356, 0.6043, 0.5105], ["O", 0.0442, 0.6018, 0.7087], ["O", 0.2638, 0.7069, 0.1053], ["O", 0.8037, 0.9607, 0.8532], ["O", 0.6553, 0.7137, 0.3552], ["Ta", 0.0345, 0.1644, 0.9409], ["O", 0.0268, 0.6881, 0.2528], ["O", 0.8565, 0.721, 0.846], ["O", 0.2744, 0.129, 0.7137], ["O", 0.6888, 0.24, 0.3235], ["O", 0.9494, 0.9949, 0.1238], ["O", 0.0679, 0.4532, 0.2961], ["O", 0.2048, 0.7243, 0.8676], ["Ta", 0.0305, 0.7062, 0.8233], ["O", 0.6008, 0.0755, 0.9218], ["O", 0.5835, 0.6299, 0.1107], ["Y", 0.5639, 0.3327, 0.47], ["O", 0.7265, 0.7642, 0.6275], ["O", 0.8549, 0.4191, 0.3889], ["O", 0.0098, 0.9096, 0.3294], ["O", 0.2151, 0.2969, 0.2838], ["O", 0.7542, 0.9901, 0.3519], ["Ta", 0.3526, 0.1503, 0.2793], ["O", 0.8914, 0.3985, 0.7198], ["O", 0.6854, 0.2893, 0.8102], ["O", 0.7379, 0.2862, 0.5716], ["O", 0.0657, 0.5633, 0.9336], ["Y", 0.7657, 0.9995, 0.039], ["O", 0.3877, 0.9545, 0.9411], ["O", 0.3374, 0.6121, 0.663], ["O", 0.09, 0.0163, 0.5684], ["Ta", 0.0977, 0.34, 0.148], ["O", 0.5652, 0.5165, 0.7648], ["O", 0.4451, 0.2498, 0.3558], ["Ta", 0.8282, 0.8679, 0.7298], ["O", 0.6094, 0.3192, 0.0662], ["O", 0.353, 0.4332, 0.4751], ["Y", 0.7458, 0.6737, 0.0142], ["O", 0.8195, 0.8098, 0.1292], ["O", 0.2047, 0.2492, 0.5136], ["O", 0.4942, 0.2676, 0.6486], ["O", 0.877, 0.1552, 0.9655], ["O", 0.1078, 0.0229, 0.918], ["O", 0.961, 0.2101, 0.5549], ["Ta", 0.2211, 0.5943, 0.0033], ["O", 0.1995, 0.4689, 0.1076], ["O", 0.7407, 0.5106, 0.5996], ["O", 0.8616, 0.6425, 0.4416], ["O", 0.1083, 0.1669, 0.115], ["Ta", 0.979, 0.8302, 0.1558], ["O", 0.4845, 0.7544, 0.8273], ["Y", 0.0743, 0.4242, 0.788], ["Ta", 0.1891, 0.4016, 0.4272], ["O", 0.8219, 0.5618, 0.1907], ["O", 0.6098, 0.4647, 0.3139], ["Ta", 0.3633, 0.259, 0.7457], ["O", 0.0542, 0.419, 0.5338], ["O", 0.4267, 0.2446, 0.8967], ["Ta", 0.5594, 0.6142, 0.2699], ["O", 0.2, 0.5788, 0.4217], ["Ta", 0.8834, 0.3582, 0.5496], ["Ta", 0.626, 0.0895, 0.3408], ["O", 0.8071, 0.9961, 0.6217], ["O", 0.7618, 0.5016, 0.9185], ["Ta", 0.5322, 0.917, 0.8745], ["O", 0.9787, 0.1433, 0.3275], ["O", 0.2602, 0.3855, 0.7415], ["O", 0.6266, 0.0942, 0.1476], ["O", 0.6459, 0.8439, 0.9766], ["O", 0.4658, 0.0285, 0.3065], ["O", 0.3982, 0.6324, 0.3057], ["Y", 0.2197, 0.8814, 0.9834], ["O", 0.0549, 0.2164, 0.7731], ["O", 0.5716, 0.9645, 0.7232], ["O", 0.2215, 0.0598, 0.3261], ["Y", 0.662, 0.1299, 0.6875], ["Y", 0.7464, 0.3665, 0.1967], ["Ta", 0.929, 0.5591, 0.3144], ["O", 0.387, 0.1746, 0.1183], ["O", 0.3613, 0.5389, 0.9277], ["O", 0.1588, 0.8964, 0.1685], ["O", 0.9937, 0.8443, 0.7207], ["O", 0.599, 0.12, 0.5003]]}, "run_times": ["r²SCAN and HSE06 on the channel's crystal in our DFT code (8 atoms): 40 s on 16 vCPUs (AMD EPYC).", "melt, quench and vibrations of the glass with PET-MAD, 6 runs (96 atoms): 1,650 to 1,811 s each on 4 vCPUs (AMD EPYC).", "r²SCAN relaxation of the glass in our DFT code, 6 runs (96 atoms): 253 to 549 s each on 16 vCPUs (AMD EPYC, Intel Xeon).", "levels of the glass in our DFT code, once with HSE06 and twice with dielectric-dependent PBE0, 6 runs (96 atoms): 205 to 773 s each on 16 vCPUs (AMD EPYC, Intel Xeon).", "melt and quench of the insulator on the channel with PET-MAD, 10 runs (219 atoms): 651 to 1,032 s each on 16 vCPUs (AMD EPYC, Intel Xeon).", "r²SCAN relaxation of the stack in our DFT code, 10 runs (219 atoms): 188 to 1,100 s each on 16 vCPUs (AMD EPYC, Intel Xeon)."]}